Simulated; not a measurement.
{"formula": "BaSrRhP", "space_group": "Amm2", "property": "electric field gradients and quadrupole couplings", "method": {"name": "r²SCAN+rVV10", "program": "dft", "known_error": "In our tests on 74 crystals, 83 quadrupole couplings of various elements lay typically 10% from the measured ones, and within 25% four times in five, though small ones can be far off."}, "notes": ["The gradients are for atoms at rest. Vzz is the tensor's principal value of largest size. A coupling is the size of eQVzz/h, for the isotope's tabulated quadrupole moment Q (Stone, IAEA, INDC(NDS)-0833, 2021)."], "caution": "Some of these results are doubtful; see the notes after them.", "values": {"sites": {"Ba": {"Vzz_1e21_V_per_m2": 6.23, "asymmetry": 0.24, "Vzz_axis": "along c (towards a neighbouring Rh)", "isotope": "137Ba", "quadrupole_coupling_size_MHz": 35.5, "highest_NQR_line_MHz": 17.9}, "Sr": {"Vzz_1e21_V_per_m2": 5.11, "asymmetry": 0.58, "isotope": "87Sr", "quadrupole_coupling_size_MHz": 37.7, "highest_NQR_line_MHz": 6.11}, "Rh": {"Vzz_1e21_V_per_m2": -22.5, "asymmetry": 0.09}, "P": {"Vzz_1e21_V_per_m2": -1.99, "asymmetry": 0.06}}}, "structure": {"cell": {"a": 4.543, "b": 4.72, "c": 9.896}, "sites": [["Ba", "2a", 0, 0, 0], ["Sr", "2b", 0.5, 0, 0.2981], ["Rh", "2a", 0, 0, 0.6977], ["P", "2b", 0.5, 0, 0.614]], "relaxed_in": "r²SCAN+rVV10", "starting_structure": "a calculated one from the Alexandria database"}, "ground_state": {"method": "r²SCAN+rVV10", "program": "dft", "energy_above_hull_meV_per_atom": 35, "magnetic_order": "none"}, "notes_on_the_results": {"notes": ["At Sr, Rh and P, a coarser mesh of k-points may change the gradient by up to a quarter, or by 0.04 × 10²¹ V/m² where it is small.", "The remaining notes are on the crystal's structure and ground state.", "The ground state's bands, in r²SCAN+rVV10, touch or overlap only slightly, and that functional can close a real gap."]}, "run_times": {"this_property": ["r²SCAN+rVV10 single point with electric field gradients, 2 runs (4 atoms): 29 s (3,744 k-points) and 42 s (9,750 k-points) on 16 vCPUs (Intel Xeon)."]}}